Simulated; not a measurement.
{"formula": "CrCoGe", "space_group": "P6_3/mmc", "property": "magnetocrystalline anisotropy and orbital moments", "method": {"name": "r²SCAN with spin–orbit coupling, in the projected form, by second variation, summed by tetrahedra", "program": "dft", "known_error": "On 20 ferromagnetic metals in our tests, given their measured structures and orders, it had the measured easy direction for 16 and the anisotropy constant within a factor of two for 10, but another order can reverse its sign. r²SCAN has no unique form for spins that can tilt. On 60 random magnets with small cells, in the DFT code but with smearing, older PAW data and coarser k-meshes, the spin–orbit part in its multicollinear form, which we trust less, differed from the projected form's by a median of 21%, and had the other sign for 6. In the projected form, second variation came within 10% of self-consistent runs for 56 of the 58 of those that had both."}, "notes": ["The anisotropy is for 0 K, and includes the dipolar energy. We haven't tested the orbital moments against measurements.", "The remaining notes are on the crystal's structure and ground state.", "A real form can lie above another if it is made at high pressure or temperature. DFT can also misrank two forms, as r²SCAN puts rutile above anatase, and hcp Co above bcc.", "r²SCAN puts the magnetic metals Cr, Fe and Co too low in energy beside many of their compounds, so one that has been made can seem unstable, most of all where that element is among its competing phases.", "r²SCAN can give a metal moments that are too large, or that the real one lacks, and can choose the wrong order.", "r²SCAN's large moments on Cr made several metals' volumes over 5% too large in our tests."], "values": {"anisotropy_constant_MJ_per_m3": -0.72, "anisotropy_energy_meV_per_magnetic_atom": -0.17, "easy_plane_at_right_angles_to": "c", "direction_is_clear_of_the_k_point_error": true, "orbital_moments_μB": {"spins along c": {"Cr": -0.001}, "spins along a": {"Cr": -0.004}}}, "structure": {"cell": {"a": 4.096, "c": 5.154}, "sites": [["Cr", "2a", 0, 0, 0], ["Co", "2c", "1/3", "2/3", 0.25], ["Ge", "2d", "1/3", "2/3", 0.75]], "relaxed_in": "r²SCAN", "starting_structure": "a measured one from the Crystallography Open Database"}, "ground_state": {"method": "r²SCAN", "program": "dft", "energy_above_hull_meV_per_atom": 41, "magnetic_order": "antiferromagnetic"}, "notes_on_the_results": {"notes": ["In the calculated order, spins are opposed in all of the Cr–Cr pairs at 2.58 Å. The real crystal's pattern can be another.", "Spin–orbit coupling is added to the collinear state by second variation. In r²SCAN the spin moments within atomic spheres are Cr ±2.91 μB.", "The spins lie in the plane at right angles to c. Along c they cost 0.169 meV per magnetic atom more, so K = −0.72 MJ/m³, to within about 0.04 from the k-points and how they are summed.", "In meV per magnetic atom, the energy along a less that along c is made of −0.075 from spin–orbit coupling in second variation with smearing, +0.006 from removing the smearing and −0.100 from the dipolar fields between the atoms (without a sample's shape). Half the change in each element's spin–orbit energy is Cr −0.039, Co −0.018, Ge −0.017. That splits what two elements cause together equally between them, and would add up to the first part if second order were exact.", "Orbital moments are means over a site's atoms, projected on orthogonalised (Löwdin) atomic orbitals, in second variation, and positive where parallel to the atom's spin.", "The dipolar part is summed over the spin density of the run without spin–orbit coupling. It leaves out each atom's field on itself, taking an atom to be all the points that lie nearest to it. With touching spheres as the atoms, it would be −0.102 meV per magnetic atom, in place of −0.100.", "In its projected form, r²SCAN sees the spin density only along the direction that is being tested, so a tilt of the spins away from that direction has no exchange field.", "The finest k-mesh has 4,536 points. The directions' energies are summed on it by tetrahedra, which have no smearing but converge more slowly with the k-mesh. The density, the spin and orbital moments and the elements' shares have a Gaussian smearing of 0.1 eV. The PAW data and the cutoff, of 561 eV, are the defaults of the DFT code.", "The remaining notes are on the crystal's structure and ground state.", "The crystal lies 41 meV per atom above another structure of this formula, one built by analogy in space group Pnma."]}, "run_times": {"this_property": ["r²SCAN single point (6 atoms, 567 k-points, spin-polarised): 11 s on 4 vCPUs (Intel Xeon).", "NumPy and SciPy, dipolar sum over the spin density: 3 s on 4 vCPUs (Intel Xeon).", "r²SCAN single point with force-theorem magnetic anisotropy, continued from the converged state (6 atoms, 567 k-points, 4,536-point k-mesh for the non-self-consistent bands, spin-polarised): 2.3 min on 4 vCPUs (Intel Xeon).", "Together these used 10 vCPU-minutes."]}}